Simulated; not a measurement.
{"formula": "Na2Mn2Cl3F3", "space_group": "R32", "property": "orbital make-up of the electronic states", "method": {"name": "r²SCAN+U (U = 1.7 eV on Mn), with Löwdin's projections of the states", "program": "our DFT code", "known_error": "In our tests on eleven compounds of Cr to Ni, VASP's U, which acts on other orbitals than our DFT code's, gave the d states 1 to 9 points more of the valence edge, in one made the lowest empty state another band's, and moved the d states' centre up by up to 0.4 eV and the anion's p down by up to 0.6 in the five where those were compared, while another choice of orbitals often changes a share by 10 to 60% of itself."}, "notes": ["Our DFT code projects the states on free atoms' orbitals, made orthogonal by Löwdin's method, and our own script averages over energy, so counts and shares are approximate.", "A shell's centre is the mean energy of the middle 80% of its filled states, over all its element's atoms, and its marks are the means around their 10% and 90% points. Its count includes its share of the bonds, so a formally empty shell has one too.", "What a shell has below the lowest energy that is counted, as in the 2s bands of N, O and F, is left out, so its count can be short.", "Energies are from the valence-band top, and states are counted down to −12 eV. A shell may have gaps between its marks, so its centre is a mean and needn't be a level. Weight in a distant band can pull a mark far out, and the centre too.", "The U lowers the filled states of the shell that it acts on and raises the empty ones, so these figures depend on its size.", "The shares of the highest filled and the lowest empty state are means over any states that are degenerate with them. Those within 0.3 eV can differ, since a flatter band nearby can outweigh that state.", "The remaining notes are on the crystal's structure and ground state.", "In our tests on five chlorides and bromides, the gap in r²SCAN with a U was up to 1.5 eV too narrow. We have tested no fluoride, whose gap may be several eV too narrow.", "r²SCAN+U can choose the wrong magnetic order, or give one to a crystal that really has none."], "caution": "Some of these results are doubtful; see the notes after them.", "values": {"filled_shells": {"Mn 3d": {"electrons_per_atom": 5.2, "centre_eV": -2.15, "lower_mark_eV": -4.5, "upper_mark_eV": -0.2}, "Cl 3p": {"electrons_per_atom": 5.7, "centre_eV": -2.41, "lower_mark_eV": -4.1, "upper_mark_eV": -0.9}, "F 2p": {"electrons_per_atom": 5.8, "centre_eV": -3.75, "lower_mark_eV": -4.8, "upper_mark_eV": -2.3}}, "shares_within_0.3_eV_of_the_valence_band_top_percent": {"Mn 3d": 50, "Cl 3p": 34, "F 2p": 13, "the rest": 2}, "shares_within_0.3_eV_of_the_conduction_band_bottom_percent": {"Cl 3p": 2, "Mn 3d": 1, "F 2p": 1, "the rest": 96}, "shares_of_the_highest_filled_state_percent": {"Mn 3d": 46, "Cl 3p": 39, "F 2p": 14, "the rest": 1}, "shares_of_the_lowest_empty_state_percent": {"the rest": 99}}, "structure": {"cell": {"a": 6.227, "c": 16.178}, "sites": [["Na", "6c", 0, 0, 0.1366], ["Mn", "6c", 0, 0, 0.4095], ["Cl", "9d", 0.3161, 0, 0], ["F", "9e", 0.7422, 0, 0.5]], "relaxed_in": "r²SCAN+U (U = 1.7 eV on Mn)", "starting_structure": "a calculated one, made by putting other elements into a structure from the Materials Project or the Crystallography Open Database and relaxing it with the learned potential PET-OMat"}, "ground_state": {"method": "r²SCAN+U", "program": "our DFT code", "energy_above_hull_meV_per_atom": 41, "magnetic_order": "antiferromagnetic"}, "notes_on_the_results": {"notes": ["The rest of the states lies in shells that aren't named, such as most elements' outer s, or in no orbital, as between the atoms. At the conduction-band bottom it is so large that the named shells are a poor description. Most metals' empty p shells aren't projected on, so their neighbours' counts and shares take in part of that weight."]}, "run_times": {"this_property": ["Our DFT code, r²SCAN+U single point with density of states (10 atoms, 5×5×5 k-mesh, 11×11×11 k-mesh for the density of states, spin-polarised): 57 s on 16 vCPUs (Intel Xeon)."]}}